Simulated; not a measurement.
{"formula": "V5Ge3", "space_group": "P6_3/mcm", "property": "phonon spectrum", "method": {"name": "harmonic phonons by finite displacements in r²SCAN", "program": "The DFT code for the forces and phonopy 4.13 for the interpolation, with our own scripts for the force constants and sums", "known_error": "In our tests on crystals that r²SCAN makes magnetic metals, the highest optical frequency at Γ, without any longitudinal shift, was typically 4% from the measured one and at worst 19% (12 crystals), but it gave a stable ferromagnet (hcp Co) a large imaginary mode in two programs."}, "notes": ["The force constants are from frozen waves at 6 distinct wavevectors, on a superlattice that is at least 9 Å across. One 10.5 Å across wasn't run, since it might have passed our limits on one calculation's memory, time or number of runs.", "The k-mesh stands for a supercell 42 Å across, and not the 48 or more that we aim at in a metal, to keep within our limits on one calculation's memory and time.", "Its magnetic state has less symmetry than its space group, as has any distortion that comes with it, which can split modes, and where it makes two kinds of one named point, the softer is listed.", "The electrons are smeared by 0.15 eV, which weakens any anomaly that comes from the Fermi surface.", "On a superlattice under 10 Å across the displacements may be off by 5% or more, since it has few of the long waves on which they rest.", "The sums over the modes are given whether or not the crystal survives to each temperature, and leave out anharmonicity, thermal expansion, the electrons' part and the spins' part.", "The forces are those of its calculated ferrimagnetic order at 0 K.", "The k-points can move a metal's low modes far: in our tests a denser mesh raised one by half in one metal, and made a large imaginary one real in another.", "The spectrum is that of this magnetic state, and weak moments that the real metal lacks could hide an instability.", "An instability that the Fermi surface causes between the calculated wavevectors could be missed, as could a weak one to a uniform strain.", "The Debye temperature is that of a Debye spectrum with the same mean frequency, and can lie far from the usual one, which rests on the sound waves.", "The dispersion's lines are in the reciprocal axes of the conventional cell, and run from Γ up to the wave that doubles the primitive cell. A point with * is interpolated, which is least sure for the lowest branches, and can make a real mode imaginary. On a superlattice under 10 Å across, a low mode with * can be off by half or more, as one was in our test of HfVGe. The moments make some equivalent directions unlike. Each line is only one of those, and its indices don't say which.", "The remaining notes are on the crystal's structure and ground state.", "A real form can lie above another if it is made at high pressure or temperature. DFT can also misrank two forms, as r²SCAN puts rutile above anatase, and hcp Co above bcc.", "r²SCAN can give a metal moments that are too large, or that the real one lacks, and can choose the wrong order."], "caution": "The crystal's structure or ground state is in some doubt; see the notes after the results.", "values": {"has_imaginary_modes": false, "highest_frequency_cm-1": 348, "optical_frequencies_at_gamma_cm-1": [98, 108, 110, 114, 127, 131, 132, 139, 144, 157, 173, 179, 185, 186, 195, 199, 199, 209, 210, 210, 212, 215, 216, 216, 225, 235, 235, 247, 253, 285, 286, 286, 294, 295, 305, 305, 315, 316, 319, 320, 323, 324, 324, 328, 348], "frequencies_at_zone_boundary_cm-1": {"M": [64, 75, 86, 95, 107, 113, 114, 117, 124, 128, 130, 142, 145, 155, 175, 176, 184, 192, 203, 204, 213, 214, 216, 217, 222, 222, 225, 231, 232, 233, 236, 236, 271, 274, 280, 285, 296, 296, 302, 310, 314, 320, 324, 326, 333, 339, 341, 344], "L": [88, 89, 91, 108, 133, 137, 138, 141, 149, 151, 153, 156, 161, 167, 173, 177, 178, 179, 183, 184, 191, 194, 199, 201, 209, 216, 229, 229, 235, 237, 266, 273, 274, 278, 281, 282, 295, 296, 300, 304, 305, 312, 326, 326, 328, 335, 339, 341], "A": [91, 100, 107, 108, 114, 116, 144, 146, 149, 151, 152, 155, 161, 163, 168, 170, 180, 182, 183, 188, 191, 193, 200, 200, 201, 205, 210, 210, 253, 256, 273, 275, 280, 284, 287, 291, 299, 301, 302, 309, 314, 316, 318, 320, 320, 322, 334, 339]}, "dispersion_cm-1": {"(ζ, 0, 0)": {"ζ = 0": [0, 0, 0, 98, 108, 110, 114, 127, 131, 132, 139, 144, 157, 173, 179, 185, 186, 195, 199, 199, 209, 210, 210, 212, 215, 216, 216, 225, 235, 235, 247, 253, 285, 286, 286, 294, 295, 305, 305, 315, 316, 319, 320, 323, 324, 324, 328, 348], "ζ = 1/4*": [44, 47, 81, 89, 99, 103, 117, 125, 130, 133, 138, 143, 155, 165, 175, 181, 188, 191, 197, 202, 203, 209, 211, 213, 222, 225, 227, 233, 234, 241, 244, 247, 268, 272, 284, 289, 299, 304, 304, 309, 315, 318, 319, 325, 329, 334, 339, 345], "ζ = 1/2": [66, 71, 84, 98, 99, 112, 114, 122, 122, 133, 139, 141, 146, 167, 180, 183, 184, 185, 202, 204, 210, 211, 217, 218, 226, 227, 229, 230, 230, 231, 232, 238, 272, 279, 280, 280, 296, 299, 301, 310, 312, 320, 321, 328, 330, 340, 342, 346]}, "(ζ, ζ, 0)": {"ζ = 0": [0, 0, 0, 98, 108, 110, 114, 127, 131, 132, 139, 144, 157, 173, 179, 185, 186, 195, 199, 199, 209, 210, 210, 212, 215, 216, 216, 225, 235, 235, 247, 253, 285, 286, 286, 294, 295, 305, 305, 315, 316, 319, 320, 323, 324, 324, 328, 348], "ζ = 1/3*": [74, 85, 88, 91, 95, 101, 108, 118, 122, 124, 134, 147, 162, 173, 177, 182, 185, 190, 200, 206, 206, 210, 210, 215, 218, 224, 226, 227, 230, 232, 237, 238, 270, 276, 281, 286, 289, 303, 307, 312, 317, 317, 321, 325, 326, 343, 344, 346], "ζ = 1/2": [64, 75, 86, 95, 107, 113, 114, 117, 124, 128, 130, 142, 145, 155, 175, 176, 184, 192, 203, 204, 213, 214, 216, 217, 222, 222, 225, 231, 232, 233, 236, 236, 271, 274, 280, 285, 296, 296, 302, 310, 314, 320, 324, 326, 333, 339, 341, 344]}, "(0, 0, ζ)": {"ζ = 0": [0, 0, 0, 98, 108, 110, 114, 127, 131, 132, 139, 144, 157, 173, 179, 185, 186, 195, 199, 199, 209, 210, 210, 212, 215, 216, 216, 225, 235, 235, 247, 253, 285, 286, 286, 294, 295, 305, 305, 315, 316, 319, 320, 323, 324, 324, 328, 348], "ζ = 1/4*": [54, 60, 95, 100, 113, 121, 124, 130, 131, 139, 146, 150, 159, 170, 177, 179, 182, 186, 187, 194, 196, 202, 205, 209, 209, 218, 218, 223, 250, 251, 256, 258, 273, 275, 295, 295, 296, 298, 306, 315, 315, 317, 319, 321, 322, 324, 328, 346], "ζ = 1/2": [91, 100, 107, 108, 114, 116, 144, 146, 149, 151, 152, 155, 161, 163, 168, 170, 180, 182, 183, 188, 191, 193, 200, 200, 201, 205, 210, 210, 253, 256, 273, 275, 280, 284, 287, 291, 299, 301, 302, 309, 314, 316, 318, 320, 320, 322, 334, 339]}}, "density_of_states": {"bin_width_cm-1": 20, "percent_of_modes": [0, 0, 0, 2, 4, 5, 8, 6, 7, 10, 10, 8, 3, 6, 8, 9, 9, 3]}, "mean_frequency_cm-1": 218, "mean_frequency_by_element_cm-1": {"V": 226, "Ge": 205}, "debye_temperature_of_the_mean_frequency_K": 418, "widest_gap_cm-1": 0, "zero_point_energy_meV_per_atom": 40.5, "vibrational_free_energy_meV_per_atom": {"50 K": 40, "100 K": 38, "200 K": 25, "298 K": 2, "600 K": -111, "1000 K": -318}, "vibrational_entropy_J_per_K_mol_atoms": {"50 K": 1.5, "100 K": 6.8, "200 K": 18.3, "298 K": 26.8, "600 K": 43.4, "1000 K": 55.9}, "isochoric_heat_capacity_J_per_K_mol_atoms": {"50 K": 3.9, "100 K": 12.2, "200 K": 20.1, "298 K": 22.6, "600 K": 24.3, "1000 K": 24.7}, "isochoric_specific_heat_at_298_K_J_per_g_K": 0.382, "mean_on_site_force_constant_N_per_m": {"V": 171, "Ge": 205}, "rms_displacement_along_one_axis_at_298_K_Å": {"V": 0.072, "Ge": 0.066}, "rms_displacement_along_one_axis_at_0_K_Å": {"V": 0.042, "Ge": 0.037}, "rms_displacement_by_axis_at_298_K_Å": {"V": {"c": 0.075, "perpendicular to c": 0.07}, "Ge": {"c": 0.071, "perpendicular to c": 0.064}}}, "structure": {"cell": {"a": 7.296, "c": 4.973}, "sites": [["V", "4d", "1/3", "2/3", 0], ["V", "6g", 0.2503, 0, 0.25], ["Ge", "6g", 0.6103, 0, 0.25]], "relaxed_in": "r²SCAN", "starting_structure": "a calculated one from the Materials Project"}, "ground_state": {"method": "r²SCAN", "program": "dft", "energy_above_hull_meV_per_atom": 39, "magnetic_order": "ferrimagnetic"}, "notes_on_the_results": {"notes": ["The zone's boundary is listed only where a wave doubles the cell. The softest mode there has 56% of its kinetic energy on V and 44% on Ge. V moves furthest.", "The spectrum has no gap wider than 6 cm⁻¹.", "The remaining notes are on the crystal's structure and ground state.", "The crystal lies 39 meV per atom above another structure of this formula, one from the Materials Project in space group I4/mcm.", "A non-collinear magnetic order, of which none was calculated, is likely to be lower.", "In its magnetic order, a distortion strains the crystal by up to 0.6% and shifts atoms by up to 0.03 Å, which is averaged out in the structure that is given."]}, "run_times": {"this_property": ["r²SCAN single point, 117 runs (spin-polarised): from 53 s (16 atoms, 288 k-points) to 5.8 min (32 atoms, 144 k-points) on 16 vCPUs (AMD EPYC), summing to 7.5 h.", "phonopy, phonon spectrum and thermal properties from given force constants (16 atoms): 3 s on 4 vCPUs (AMD EPYC).", "phonopy, phonon density of states from given force constants (16 atoms): 2 s on 4 vCPUs (AMD EPYC).", "phonopy, phonon dispersion from given force constants (16 atoms): 2 s on 4 vCPUs (AMD EPYC).", "Together these used 119 vCPU-hours."]}}